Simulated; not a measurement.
{"formula": "CdIn4Sb4Se", "space_group": "R3m", "property": "band gap", "method": {"name": "HSE06, without phonons or spin–orbit coupling, but for the values that name the coupling", "program": "dft"}, "notes": ["The change that spin–orbit coupling makes to the gap is from HSE06 made self-consistent with it.", "The gap with the coupling is the one to compare with measurement.", "In our tests on 16 gaps under 4 eV, HSE06 with the coupling was 0.2 eV narrower than measured on average, and it can be 1 eV narrower in an ionic crystal."], "caution": "Some of these results are doubtful; see the notes after them.", "structure": {"cell": {"a": 4.57, "c": 55.59}, "sites": [["Cd", "3a", 0, 0, 0], ["In", "3a", 0, 0, 0.1983], ["In", "3a", 0, 0, 0.3957], ["In", "3a", 0, 0, 0.5997], ["In", "3a", 0, 0, 0.7968], ["Sb", "3a", 0, 0, 0.1473], ["Sb", "3a", 0, 0, 0.5487], ["Sb", "3a", 0, 0, 0.7458], ["Sb", "3a", 0, 0, 0.9501], ["Se", "3a", 0, 0, 0.3484]], "relaxed_in": "r²SCAN+rVV10", "starting_structure": "a calculated one, made by putting other elements into a structure from the Materials Project or the Crystallography Open Database and relaxing it with the learned potential PET-OMat"}, "values": {"band_gap_eV": 0.32, "gap_type": "direct", "valence_top_at": "Γ", "conduction_bottom_at": "Γ", "least_direct_gap_eV": 0.32, "band_gap_with_spin_orbit_eV": 0.06, "least_direct_gap_with_spin_orbit_eV": 0.06}, "ground_state": {"method": "r²SCAN+rVV10", "program": "dft", "energy_above_hull_meV_per_atom": 18, "band_gap_eV": 0.05, "band_gap_with_spin_orbit_eV": 0.0, "magnetic_order": "none"}, "notes_on_the_results": {"notes": ["In so narrow a gap the coupling may have inverted the bands, which this calculation doesn't check."], "on_the_method": {"known_error": "In our tests on 27 semiconductors to which it gave under 1 eV, HSE06 missed the measured gap by 0.2 eV on average."}}, "run_times": {"this_property": ["HSE06 single point, 2 runs (10 atoms): 12 s (25 k-points) and 23 s (49 k-points) on 16 vCPUs (AMD EPYC).", "HSE06 single point with band energies, 4 runs (10 atoms, bands at 3 k-points): from 22 s (25 k-points) to 46 s (49 k-points) on 16 vCPUs (AMD EPYC), summing to 2.5 min.", "HSE06+SOC single point with band energies, 4 runs (10 atoms, 49 k-points): from 5.3 min (bands at 1 k-point) to 8.7 min (bands at 3 k-points) on 32 vCPUs (AMD EPYC), summing to 28 min.", "Together these used 16 vCPU-hours."]}}